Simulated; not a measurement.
{"reaction": "Sc(dmae)3 → Sc(dmae)2 + dmae", "what": "Loss of dmae from tris(2-dimethylaminoethoxo)scandium as a radical, in the gas", "ligands": {"dmae": "2-dimethylaminoethoxo"}, "about": "Each species is calculated as one uncharged molecule in vacuum, in its lowest form found, whatever its form in a real solid, liquid or vapour. Molecules are chosen to fill series, and some have never been made.", "series": ["Loss of dmae from M(dmae)3 as a radical, in the gas", "Loss of X from ScX3 as a radical, in the gas"], "method": {"program": "The DFT code, in Gaussian basis sets, with all electrons and scalar relativity (X2C).", "structures": "Shapes, conformers and spins were searched with the learned potential OrbMol-v2. The lowest few of each spin were then relaxed in PBE0-D3(BJ), which also gave the harmonic vibrations. That used x2c-TZVPPall on C and H, and the energies' basis on other atoms.", "energies": "Single points on those structures, each with a search for lower electronic states, in x2c-TZVPPall (quadruple zeta from K on) with added diffuse functions, and with no counterpoise correction. Open shells are unrestricted, and so is a singlet where that lowers it. Each species has the spin that is lowest in ωB97M-V, which is the main method. ωB97M(2) is a double hybrid. Its second-order term can fail badly for a partly filled d shell, above all in the first row.", "thermal_terms": "An ideal gas at 1 bar, of rigid rotors with PBE0-D3(BJ)'s unscaled harmonic vibrations. The entropy of modes under about 100 cm⁻¹ is damped by Grimme's formula. Only one conformer counts, so entropies and free energies of floppy molecules are rough. All the methods share these terms, and the spin–orbit shift.", "charges_and_bond_orders": "Intrinsic charges and spin populations come from the DFT code's own form of intrinsic atomic orbitals, and bond orders are Wiberg–Mayer indices in similar orbitals.", "spin_orbit_coupling": "Only degenerate radicals' first-order lowering is counted, from their PBE0 orbitals, or for a free atom from the DFT code's built-in PBE atom."}, "check_against_measurements": "This reaction counts as unchecked, as the check had too few cases like it. On 30 measured transition metals' bond enthalpies (nearly all to F, Cl or methyl, and none of them to Zr or Hf), ωB97M-V is off by a mean of 18 kJ/mol (4.8%), and passes the marks that were set beforehand.", "check_of_the_search": "Of 139 random reactions that were searched again, with 2.5 times the effort and other random starts, 0 of 263 species and 2 of 32 saddles came out over 4 kJ/mol lower. The largest fall in a barrier was 41 kJ/mol (13%). The reaction enthalpies moved by a mean of 0.1 kJ/mol (0.04%). That leaves out 1 whose repeat hadn't ended.", "doubts": ["Some of these results are doubtful; see the notes after them."], "products_less_reactants": {"enthalpy_at_298_K_kJ_per_mol": {"ωB97M-V": 538.6, "PBE0-D3(BJ)": 493.7, "r²SCAN-D4": 480.1, "ωB97M(2)": 536.3}, "agreement": "The 4 values agree on its sign. They span 58 kJ/mol, or 11% of ωB97M-V's.", "its_parts_kJ_per_mol": {"ωB97M-V electronic energy": 550.8, "spin–orbit shift": 0.0, "PBE0-D3(BJ) zero-point energy": -14.9, "heating to 298 K": 2.6}, "PBE0-D3(BJ)_entropy_at_298_K_J_per_mol_K": 232, "ωB97M-V_Gibbs_energy_at_1_bar_kJ_per_mol": {"298 K": 469, "500 K": 422, "700 K": 375}, "D3(BJ)_dispersion's_part_of_PBE0's_value_kJ_per_mol": 38.7}, "the_broken_bond_in_PBE0-D3(BJ)": {"ligand": "dmae", "binds": "by 2 of its 2 possible donor atoms", "distances_Å": {"Sc–O": 1.968, "Sc–N": 2.623}, "sum_of_those_bonds'_orders": 0.88, "ligand's_intrinsic_charge_e": -0.47, "ligand's_Bader_charge_e": -0.71, "electronic_energy_to_part_the_unrelaxed_fragments_kJ_per_mol": 560, "their_relaxation_afterwards_kJ_per_mol": {"the rest": -19, "the ligand": -35}}, "ceilings_on_the_rate": {"method": "A rough ceiling, as no path was searched: the equilibrium constant, times the rate at which the two products would rejoin if every collision of hard spheres 5 Å across did so, and at most kT/h. A barrier to rejoining, a change of spin or the need to line up makes the real rate lower, perhaps by powers of ten. It's the forward rate alone, in the high-pressure limit, so a small molecule at a reactor's pressure can be far slower, and a surface far faster. The rates aren't checked against measurements, and an error of 10 kJ/mol changes one 8-fold at 300 °C. The methods share their entropies, whose error can be tenfold too, and isn't in the spread.", "200 °C": {"log10_of_the_rate_per_s": {"ωB97M-V": -37.6, "PBE0-D3(BJ)": -32.6, "r²SCAN-D4": -31.1, "ωB97M(2)": -37.3}, "spread_across_methods_in_powers_of_ten": 6.5, "in_ωB97M-V": {"set_by": "the products' parting", "ΔH_kJ_per_mol": 537, "log10_of_the_prefactor_of_exp(−ΔH/RT)_per_s": 21.8}}, "300 °C": {"log10_of_the_rate_per_s": {"ωB97M-V": -27.2, "PBE0-D3(BJ)": -23.1, "r²SCAN-D4": -21.9, "ωB97M(2)": -27.0}, "spread_across_methods_in_powers_of_ten": 5.3, "in_ωB97M-V": {"set_by": "the products' parting", "ΔH_kJ_per_mol": 536, "log10_of_the_prefactor_of_exp(−ΔH/RT)_per_s": 21.7}}, "400 °C": {"log10_of_the_rate_per_s": {"ωB97M-V": -20.0, "PBE0-D3(BJ)": -16.5, "r²SCAN-D4": -15.4, "ωB97M(2)": -19.8}, "spread_across_methods_in_powers_of_ten": 4.5, "in_ωB97M-V": {"set_by": "the products' parting", "ΔH_kJ_per_mol": 535, "log10_of_the_prefactor_of_exp(−ΔH/RT)_per_s": 21.6}}}, "species": [{"species": "Sc(dmae)3", "name": "tris(2-dimethylaminoethoxo)scandium", "formula": "C12H30N3O3Sc", "spin": "singlet", "starts_relaxed": {"by the learned potential": 40, "by DFT, until clearly higher": 4}, "in_PBE0-D3(BJ)": {"bonds_to_the_centre": [{"ligand": "dmae", "count": 1, "binds": "by 2 of its 2 possible donor atoms", "distances_Å": {"Sc–O": 1.994, "Sc–N": 2.39}, "sum_of_those_bonds'_orders": 0.91, "ligand's_intrinsic_charge_e": -0.45}, {"ligand": "dmae", "count": 1, "binds": "by 2 of its 2 possible donor atoms", "distances_Å": {"Sc–O": 1.968, "Sc–N": 2.623}, "sum_of_those_bonds'_orders": 0.88, "ligand's_intrinsic_charge_e": -0.47}, {"ligand": "dmae", "count": 1, "binds": "by 2 of its 2 possible donor atoms", "distances_Å": {"Sc–O": 1.969, "Sc–N": 2.46}, "sum_of_those_bonds'_orders": 0.94, "ligand's_intrinsic_charge_e": -0.43}], "angles_degrees": {"N–Sc–N": [87, 120, 145], "N–Sc–O": [71, 74, 75, 83, 85, 88, 124, 154], "O–Sc–O": [106, 113, 135]}, "centre's_charge_e": {"intrinsic": 1.35, "Bader": 2.09}, "dipole_moment_D": 2.76, "highest_filled_level_eV": -6.31, "orbital_gap_eV": 6.02, "zero_point_energy_kJ_per_mol": 1142.7, "entropy_at_298_K_J_per_mol_K": 651, "strongest_harmonic_infrared_bands_[cm⁻¹,km/mol]": [[540, 230], [1160, 218], [1171, 342], [2979, 240], [2997, 308]], "atoms_Å": "Sc 0.000 0.000 0.000; O -1.429 0.495 -1.299; C -1.842 1.796 -1.497; C -0.953 2.760 -0.716; N -0.682 2.208 0.612; C -1.880 2.188 1.436; C 0.374 2.944 1.294; H -1.803 2.086 -2.560; H -2.895 1.931 -1.194; H -1.400 3.765 -0.649; H 0.013 2.849 -1.218; H -2.667 1.616 0.946; H -1.648 1.721 2.392; H -2.255 3.206 1.619; H 1.277 2.915 0.687; H 0.077 3.985 1.482; H 0.588 2.455 2.245; O 0.061 -0.446 1.916; C -0.891 -1.123 2.638; C -2.064 -1.496 1.743; N -1.590 -2.034 0.466; C -2.715 -2.192 -0.443; C -0.931 -3.311 0.684; H -1.286 -0.525 3.476; H -0.471 -2.031 3.102; H -2.645 -0.599 1.514; H -2.741 -2.211 2.239; H -3.136 -1.213 -0.665; H -2.378 -2.627 -1.383; H -3.489 -2.847 -0.014; H -0.031 -3.174 1.282; H -0.651 -3.753 -0.272; H -1.592 -4.022 1.203; O 1.733 0.840 -0.406; C 2.478 0.601 -1.537; C 1.681 -0.266 -2.497; N 1.032 -1.365 -1.767; C 2.028 -2.283 -1.228; C 0.128 -2.059 -2.672; H 3.437 0.114 -1.292; H 2.746 1.531 -2.065; H 2.306 -0.664 -3.312; H 0.879 0.329 -2.939; H 1.530 -3.116 -0.733; H 2.651 -1.771 -0.496; H 2.673 -2.687 -2.022; H -0.672 -1.378 -2.964; H -0.310 -2.921 -2.173; H 0.655 -2.416 -3.568"}}, {"species": "Sc(dmae)2", "name": "bis(2-dimethylaminoethoxo)scandium", "formula": "C8H20N2O2Sc", "spin": "doublet", "⟨S²⟩_in_ωB97M-V": 0.751, "starts_relaxed": {"by the learned potential": 32, "by DFT, until clearly higher": 3}, "in_PBE0-D3(BJ)": {"bonds_to_the_centre": [{"ligand": "dmae", "count": 2, "binds": "by 2 of its 2 possible donor atoms", "distances_Å": {"Sc–O": 1.956, "Sc–N": 2.345}, "sum_of_those_bonds'_orders": 0.99, "ligand's_intrinsic_charge_e": -0.44}], "angles_degrees": {"N–Sc–N": [159], "N–Sc–O": [77, 94], "O–Sc–O": [134]}, "centre's_charge_e": {"intrinsic": 0.88, "Bader": 1.44}, "centre's_intrinsic_spin_population": 0.93, "dipole_moment_D": 2.01, "highest_filled_level_eV": -2.93, "orbital_gap_eV": 2.55, "zero_point_energy_kJ_per_mol": 759.5, "entropy_at_298_K_J_per_mol_K": 528, "strongest_harmonic_infrared_bands_[cm⁻¹,km/mol]": [[549, 142], [1156, 410], [1492, 130], [2957, 202], [3000, 575]], "atoms_Å": "Sc 0.000 0.000 0.000; O -1.292 1.187 0.865; C -0.973 1.945 1.975; C 0.296 1.407 2.629; N 1.306 1.107 1.602; C 2.404 0.323 2.155; C 1.822 2.324 0.981; H -0.836 3.006 1.708; H -1.775 1.926 2.727; H 0.698 2.099 3.384; H 0.061 0.460 3.125; H 2.936 0.879 2.938; H 2.016 -0.605 2.576; H 3.108 0.075 1.360; H 1.006 2.892 0.537; H 2.516 2.054 0.187; H 2.332 2.956 1.721; O 1.299 0.244 -1.442; C 0.982 0.021 -2.769; C -0.293 -0.810 -2.869; N -1.302 -0.304 -1.926; C -2.409 -1.243 -1.783; C -1.806 1.007 -2.325; H 1.781 -0.522 -3.294; H 0.855 0.971 -3.313; H -0.068 -1.837 -2.569; H -0.693 -0.833 -3.894; H -3.112 -0.865 -1.040; H -2.030 -2.207 -1.440; H -2.939 -1.382 -2.735; H -0.983 1.718 -2.397; H -2.313 0.953 -3.297; H -2.500 1.369 -1.568"}}, {"species": "dmae", "name": "2-dimethylaminoethoxyl radical", "formula": "C4H10NO", "smiles": "CN(C)CC[O]", "spin": "doublet", "⟨S²⟩_in_ωB97M-V": 0.758}], "notes_on_the_results": {"doubts": ["Without the double hybrid the functionals' values of the reaction energy still span 58 kJ/mol, and no CCSD(T) decides between them."]}, "run_times": ["search over shapes, conformers and spins, with the learned potential OrbMol-v2, 3 runs (16 to 49 atoms): 62 to 750 s each on 4 vCPUs (AMD EPYC).", "PBE0-D3(BJ) relaxations and vibrations, in the DFT code (49 atoms): 825 s on 32 vCPUs (Intel Xeon).", "single points in four functionals, with PBE0's charges and bond orders, in the DFT code (49 atoms): 360 s on 32 vCPUs (Intel Xeon).", "PBE0-D3(BJ) relaxations and vibrations, in the DFT code (33 atoms): 1,300 s on 16 vCPUs (AMD EPYC).", "single points in four functionals, with PBE0's charges and bond orders, in the DFT code (33 atoms): 777 s on 16 vCPUs (AMD EPYC).", "PBE0-D3(BJ) relaxations and vibrations, in the DFT code (16 atoms): 90 s on 4 vCPUs (AMD EPYC).", "single points in four functionals, with PBE0's charges and bond orders, in the DFT code (16 atoms): 119 s on 4 vCPUs (AMD EPYC).", "PBE0-D3(BJ) single points of the two unrelaxed fragments, in the DFT code (33 atoms): 35 s on 16 vCPUs (AMD EPYC)."]}